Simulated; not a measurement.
{"material": "amorphous Zr₀.₈Si₀.₂O₂ on GaN", "family": "amorphous insulators on GaN and silicon carbide", "design": {"channel": "GaN", "host": "Zr", "guest": "Si", "share": 0.2, "nitrogen": 0}, "what": "one cell of amorphous Zr₀.₈Si₀.₂O₂", "formula": "Zr28O70Si7", "method": "Quenched from the melt with the learned potential PET-MAD, which also gave the vibrations, and relaxed with its cell in r²SCAN (our DFT code). The gap with vibrations is from one snapshot, so its difference from the gap at rest is noisy. A gap is at Γ. It passes over one filled level for every 20 anions, and up to as many empty ones that are spread over fewer than ten atoms. The optical permittivity is from r²SCAN in VASP.", "check_against_measurements": {"summary": "Barriers for holes were compared with 18 photoemission values from three groups, mostly of simple oxides on GaN. A change of insulator within one group's values was 0.63 eV off, against 1.03 eV for predicting no change, but among the metal oxides alone it was hardly better than predicting no change. Barriers for electrons failed the same check (1.6 eV off, no better than no change), and oxynitrides, the interface's own dipole and the other properties are unchecked.", "properties": {"barrier for holes": {"bar": "missed, with an error in a change of 0.63 eV, where 0.5 was allowed and predicting no change gives 1.03", "least_change_taken_as_resolved": "0.65 eV"}}, "failed": {"barrier for electrons": "an error in a change of 1.63 eV, against a bar of 0.50 and 1.60 for predicting no change"}}, "known_limit": "Against 12 measured cases on GaN and SiC, ten of this method's conduction edges were within about 0.8 eV, as often high as low. MgO's was about 3 eV too low, and that of an oxide of Al and Ti 1.5 eV too high. So a change in the barrier for electrons between insulators was no better than predicting none.", "caveats": ["By our own rule, a cell is partly crystallised if its cations' strongest Bragg peak is over half a perfect crystal's. Glassy ones have 0.15 to 0.4 of it, and some lie between.", "The hybrid's gaps of these glasses can miss those of real films by about 2 eV either way. Silica's is 9.9 eV against a measured 8.9 (Afanas'ev and Stesmans, 2000), and MgO's barriers on GaN are 2.3 eV for holes and 0.1 for electrons, against a measured 1.2 and 2.8 (Supardan and colleagues, 2019)."], "quench_ps": 14.4, "partly_crystallised": false, "density_g_cm3": 4.404, "optical_permittivity_zz": 3.775, "gap_ev": {"r2scan": 4.271, "hse06": 5.359, "dielectric_dependent_pbe0": 6.272, "dielectric_dependent_pbe0_with_vibrations": 6.117}, "cations": {"Si": {"anions_around": 4.0, "median_bond_angstrom": 1.636}, "Zr": {"anions_around": 6.286, "median_bond_angstrom": 2.117}}, "largest_force_left_ev_angstrom": 0.038, "structure_from_learned_potential": {"lattice_angstrom": [[11.295, 0.0, 0.0], [0.0, 11.295, 0.0], [0.0, 0.0, 11.295]], "sites_fractional": [["O", 0.2164, 0.2297, 0.0996], ["O", 0.0035, 0.3515, 0.0212], ["O", 0.3178, 0.6711, 0.8759], ["O", 0.0579, 0.1554, 0.2823], ["O", 0.6408, 0.8054, 0.8594], ["O", 0.4518, 0.342, 0.2843], ["O", 0.9915, 0.6593, 0.9508], ["Zr", 0.7054, 0.6425, 0.4659], ["Zr", 0.4123, 0.2304, 0.4245], ["O", 0.2898, 0.5861, 0.2767], ["Zr", 0.436, 0.6161, 0.1775], ["O", 0.1061, 0.1927, 0.839], ["O", 0.3542, 0.4641, 0.0803], ["Zr", 0.1877, 0.4895, 0.3697], ["Zr", 0.481, 0.5029, 0.5895], ["O", 0.219, 0.2934, 0.4036], ["Zr", 0.3995, 0.5077, 0.9083], ["O", 0.1716, 0.7912, 0.9837], ["O", 0.3173, 0.8645, 0.534], ["O", 0.6779, 0.836, 0.4258], ["Zr", 0.9366, 0.492, 0.9259], ["Zr", 0.8873, 0.0439, 0.9791], ["Zr", 0.5825, 0.9996, 0.8208], ["O", 0.5096, 0.1643, 0.0755], ["O", 0.8448, 0.8828, 0.0612], ["O", 0.2994, 0.4867, 0.5219], ["Zr", 0.142, 0.6608, 0.8445], ["O", 0.7136, 0.3436, 0.133], ["O", 0.7144, 0.0126, 0.9437], ["O", 0.1806, 0.9071, 0.7605], ["Si", 0.8356, 0.6262, 0.1869], ["O", 0.6593, 0.9293, 0.6678], ["O", 0.8161, 0.2757, 0.6507], ["O", 0.3629, 0.1342, 0.2496], ["Zr", 0.7584, 0.495, 0.7178], ["O", 0.8761, 0.1634, 0.1028], ["Si", 0.2289, 0.4594, 0.6491], ["O", 0.8304, 0.5208, 0.5467], ["O", 0.5499, 0.3977, 0.9109], ["Si", 0.5796, 0.8366, 0.3202], ["O", 0.1461, 0.4868, 0.8972], ["O", 0.6034, 0.4019, 0.6824], ["O", 0.8804, 0.1371, 0.8168], ["Zr", 0.0097, 0.8091, 0.0596], ["Zr", 0.6367, 0.3829, 0.2999], ["Zr", 0.4621, 0.0122, 0.1475], ["Si", 0.3367, 0.9435, 0.4167], ["O", 0.3742, 0.0669, 0.4879], ["O", 0.5084, 0.9386, 0.9832], ["O", 0.9918, 0.2369, 0.4888], ["Zr", 0.9775, 0.6211, 0.59], ["O", 0.7824, 0.584, 0.3122], ["Zr", 0.7853, 0.223, 0.4788], ["Zr", 0.0503, 0.1954, 0.6692], ["O", 0.8615, 0.5053, 0.1053], ["O", 0.0223, 0.7517, 0.7214], ["O", 0.6171, 0.9056, 0.1964], ["O", 0.1632, 0.5838, 0.6763], ["O", 0.0757, 0.587, 0.4515], ["O", 0.5469, 0.7003, 0.3033], ["O", 0.9538, 0.7052, 0.1938], ["O", 0.3496, 0.3047, 0.9118], ["Zr", 0.3444, 0.8385, 0.9585], ["Si", 0.0352, 0.8931, 0.7512], ["O", 0.3469, 0.4387, 0.7327], ["O", 0.7133, 0.6634, 0.6623], ["O", 0.8728, 0.7522, 0.5152], ["O", 0.4971, 0.5925, 0.7539], ["O", 0.4335, 0.1034, 0.7564], ["O", 0.3022, 0.988, 0.0665], ["Si", 0.7806, 0.2338, 0.7866], ["Zr", 0.4797, 0.28, 0.7667], ["O", 0.7966, 0.3542, 0.8626], ["O", 0.6084, 0.2324, 0.4184], ["O", 0.4293, 0.8763, 0.7737], ["O", 0.8053, 0.0543, 0.467], ["O", 0.4033, 0.778, 0.1105], ["O", 0.0454, 0.3825, 0.2976], ["Zr", 0.3895, 0.2823, 0.1195], ["O", 0.5772, 0.5057, 0.1863], ["O", 0.5186, 0.6084, 0.0001], ["Zr", 0.6613, 0.4905, 0.0206], ["O", 0.1792, 0.1008, 0.6211], ["Zr", 0.6772, 0.8377, 0.0277], ["O", 0.4331, 0.2957, 0.5848], ["O", 0.8117, 0.3203, 0.337], ["O", 0.7287, 0.6812, 0.1049], ["O", 0.5255, 0.6732, 0.5426], ["O", 0.9821, 0.9139, 0.8825], ["Zr", 0.1796, 0.062, 0.1894], ["Zr", 0.3106, 0.9886, 0.6652], ["Zr", 0.8035, 0.9106, 0.5622], ["Zr", 0.1672, 0.3089, 0.945], ["O", 0.0515, 0.9822, 0.0989], ["Si", 0.0783, 0.2608, 0.3741], ["O", 0.7643, 0.5651, 0.8899], ["O", 0.9595, 0.9676, 0.653], ["O", 0.6052, 0.4836, 0.451], ["O", 0.458, 0.9172, 0.3388], ["O", 0.6441, 0.1821, 0.7871], ["Zr", 0.5567, 0.7468, 0.7089], ["O", 0.2294, 0.9527, 0.3246], ["Zr", 0.893, 0.3197, 0.1685], ["O", 0.9428, 0.514, 0.7452], ["O", 0.1371, 0.3519, 0.6525]]}, "structure_after_r2scan": {"lattice_angstrom": [[10.965, -0.126, -0.172], [-0.126, 11.712, 0.046], [-0.172, 0.046, 11.369]], "sites_fractional": [["O", 0.2189, 0.2152, 0.0882], ["O", 0.9993, 0.3512, 0.0224], ["O", 0.3279, 0.6673, 0.8656], ["O", 0.0695, 0.1502, 0.2811], ["O", 0.6248, 0.787, 0.8651], ["O", 0.4531, 0.3321, 0.2853], ["O", 0.0026, 0.6501, 0.9637], ["Zr", 0.6981, 0.6554, 0.4602], ["Zr", 0.4105, 0.229, 0.4306], ["O", 0.2757, 0.5802, 0.2662], ["Zr", 0.4303, 0.6112, 0.1791], ["O", 0.1014, 0.2101, 0.8262], ["O", 0.348, 0.4449, 0.0781], ["Zr", 0.1778, 0.4868, 0.3683], ["Zr", 0.4901, 0.5017, 0.586], ["O", 0.2233, 0.2984, 0.401], ["Zr", 0.39, 0.4984, 0.911], ["O", 0.1726, 0.7919, 0.9642], ["O", 0.3193, 0.8731, 0.5382], ["O", 0.6774, 0.8357, 0.4187], ["Zr", 0.9372, 0.4931, 0.9335], ["Zr", 0.8863, 0.036, 0.9976], ["Zr", 0.5789, 0.0059, 0.8204], ["O", 0.5072, 0.1622, 0.0642], ["O", 0.8435, 0.8692, 0.0666], ["O", 0.301, 0.4948, 0.5155], ["Zr", 0.1413, 0.6545, 0.8425], ["O", 0.7, 0.3447, 0.1339], ["O", 0.7128, 0.9954, 0.9472], ["O", 0.1759, 0.935, 0.7657], ["Si", 0.8392, 0.6254, 0.1913], ["O", 0.6459, 0.9422, 0.6741], ["O", 0.846, 0.2298, 0.6536], ["O", 0.3688, 0.1299, 0.246], ["Zr", 0.738, 0.5041, 0.7392], ["O", 0.8678, 0.1585, 0.1161], ["Si", 0.232, 0.4739, 0.6419], ["O", 0.802, 0.5495, 0.5741], ["O", 0.5533, 0.4047, 0.9048], ["Si", 0.5744, 0.8361, 0.3145], ["O", 0.1606, 0.4841, 0.8975], ["O", 0.6128, 0.3876, 0.6726], ["O", 0.8768, 0.1415, 0.859], ["Zr", 0.0122, 0.8047, 0.0562], ["Zr", 0.636, 0.383, 0.3101], ["Zr", 0.4678, 0.0151, 0.1428], ["Si", 0.3383, 0.9455, 0.4187], ["O", 0.3817, 0.0669, 0.4834], ["O", 0.5055, 0.9383, 0.9825], ["O", 0.9927, 0.235, 0.4763], ["Zr", 0.9744, 0.6314, 0.593], ["O", 0.7887, 0.5931, 0.3196], ["Zr", 0.7879, 0.2054, 0.479], ["Zr", 0.0595, 0.2119, 0.655], ["O", 0.8612, 0.5041, 0.117], ["O", 0.0338, 0.7591, 0.7266], ["O", 0.615, 0.9015, 0.1935], ["O", 0.1646, 0.5907, 0.6722], ["O", 0.0588, 0.5634, 0.4579], ["O", 0.5411, 0.7024, 0.3029], ["O", 0.9622, 0.7028, 0.1919], ["O", 0.3466, 0.3075, 0.8955], ["Zr", 0.3501, 0.8322, 0.95], ["Si", 0.0316, 0.896, 0.7608], ["O", 0.3575, 0.4613, 0.7259], ["O", 0.721, 0.7457, 0.6335], ["O", 0.8927, 0.759, 0.5041], ["O", 0.5696, 0.5864, 0.7373], ["O", 0.4311, 0.1092, 0.757], ["O", 0.3041, 0.9723, 0.0762], ["Si", 0.7924, 0.2288, 0.789], ["Zr", 0.483, 0.2815, 0.7652], ["O", 0.8107, 0.3591, 0.8355], ["O", 0.6063, 0.2387, 0.4327], ["O", 0.4261, 0.8839, 0.7718], ["O", 0.7908, 0.0453, 0.4674], ["O", 0.4109, 0.7627, 0.098], ["O", 0.0427, 0.3713, 0.2878], ["Zr", 0.3927, 0.2742, 0.1218], ["O", 0.5735, 0.5062, 0.1998], ["O", 0.5091, 0.5946, 0.007], ["Zr", 0.6552, 0.4934, 0.0363], ["O", 0.1834, 0.1122, 0.6091], ["Zr", 0.6693, 0.8291, 0.0275], ["O", 0.4216, 0.2974, 0.5886], ["O", 0.8074, 0.3103, 0.3359], ["O", 0.725, 0.6747, 0.1086], ["O", 0.5161, 0.6695, 0.5421], ["O", 0.9727, 0.9073, 0.8887], ["Zr", 0.1838, 0.0556, 0.1898], ["Zr", 0.3074, 0.9979, 0.6646], ["Zr", 0.7996, 0.8988, 0.566], ["Zr", 0.1646, 0.3096, 0.9451], ["O", 0.0497, 0.9753, 0.1001], ["Si", 0.0824, 0.2565, 0.3655], ["O", 0.7649, 0.558, 0.9077], ["O", 0.947, 0.9611, 0.6626], ["O", 0.6007, 0.4898, 0.4454], ["O", 0.4553, 0.9149, 0.3368], ["O", 0.6483, 0.185, 0.791], ["Zr", 0.5576, 0.7619, 0.6991], ["O", 0.2241, 0.9528, 0.3285], ["Zr", 0.884, 0.3145, 0.1672], ["O", 0.9423, 0.5407, 0.7585], ["O", 0.1405, 0.3661, 0.6412]]}, "run_times": ["r²SCAN and HSE06 on the channel's crystal in our DFT code (4 atoms): 11 s on 16 vCPUs (Intel Xeon).", "melt, quench and vibrations of the glass with PET-MAD, 6 runs (105 atoms): 1,976 to 2,163 s each on 4 vCPUs (AMD EPYC).", "r²SCAN relaxation of the glass in our DFT code, 6 runs (105 atoms): 172 to 545 s each on 16 vCPUs (AMD EPYC, Intel Xeon).", "levels of the glass in our DFT code, once with HSE06 and twice with dielectric-dependent PBE0, 6 runs (105 atoms): 219 to 463 s each on 16 vCPUs (AMD EPYC, Intel Xeon).", "melt and quench of the insulator on the channel with PET-MAD, 10 runs (282 atoms): 1,074 to 4,193 s each on 16 vCPUs (AMD EPYC, Intel Xeon).", "r²SCAN relaxation of the stack in our DFT code, 10 runs (372 atoms): 355 to 721 s each on 16 vCPUs (AMD EPYC, Intel Xeon)."]}